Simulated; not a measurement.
{"formula": "V2O5", "space_group": "Pmmn", "property": "point defect", "of": {"defect": "Si on V's site"}, "method": {"name": "r²SCAN+rVV10 supercell at one k-point, searched from several starting structures in PBEsol, relaxed in VASP, given its energies by single points in our DFT code, corrected for its size, and set against HSE06's band edges", "program": "VASP 6.6.1 for the supercells' structures, with our DFT code for their energies, our DFT code for the band edges and the permittivity, and pydefect 0.10.1 for the correction", "known_error": "Twenty-four acceptors' levels were 0.26 eV from measured ones on average, and mostly too deep; formation energies were 0.5 eV off for Schottky and Frenkel pairs, nearly all in halides, and a like calculation of neutral oxygen vacancies was 0.8 eV off. All those tests but the oxygen vacancies' had VASP's energies for the supercells, and not our DFT code's. The cells weren't relaxed again in our DFT code, which would usually change the energies only slightly. A capture's relaxation and emission peak are more sensitive to that."}, "notes": ["Charges from +3 to −1 were calculated, in a supercell of 112 atoms whose images lie 11.0 Å apart. There, at one mean-value k-point, away from Γ, VASP relaxed 14 defect structures with PBEsol, and then, with r²SCAN+rVV10, the best at each charge that the defect held. A relaxation stops, often at its first step in the second functional, once it is predicted to gain under 4 meV more in the first or 8 meV in the second, and that gain is counted. One that runs out of steps may have up to 50 meV left. The size correction (after Kumagai and Oba) uses a static permittivity of 5 to 27 by axis.", "O₂ is taken as no richer than at 1000 K and 1 bar, and all else is at 0 K.", "This Si has no valence electron left to give once the defect's charge is −1, so at +1 the further holes are on the host's atoms, some of which may have formed a new bond. Only the nearest neighbours are listed, so longer bonds may be left out. In such a compound of V, HSE06's gap may be too wide as well as too narrow, and the levels' depths err with it. The edges' error also passes into the formation energies of charged states, and of those with a shallow or localised carrier.", "The remaining notes are on the crystal's structure and ground state.", "A real form can lie above another if it is made at high pressure or temperature. DFT can also misrank two forms, as r²SCAN puts rutile above anatase, and hcp Co above bcc.", "In our tests on thirteen oxides of pentavalent V, the gap in r²SCAN was from 13% narrower than the measured one to 30% wider, and more often wider."], "caution": "The crystal's structure or ground state is in some doubt; see the notes after the results.", "values": {"host_band_gap_eV": 3.26, "stable_charges": null, "transition_levels": [{"charges": "+2/+1", "above_valence_band_eV": 1.23, "below_conduction_band_eV": 2.03}, {"charges": "+1/0", "above_valence_band_eV": null, "below_conduction_band_eV": null}, {"charges": "0/-1", "above_valence_band_eV": null, "below_conduction_band_eV": null}], "formation_energy_with_fermi_level_at_valence_band_top_eV": {"+2": 0.01, "+1": null, "0": 2.85, "-1": 4.81}, "formation_energy_with_fermi_level_in_mid_gap_eV": null, "growth_for_these_energies": {"favours_the_defect": "most", "chemical_potentials_from_elements_at_0_K_eV": {"Si": -6.97, "V": -5.98}, "in_equilibrium_with": ["solid V₃O₇ from the Materials Project", "solid SiO₂ from the Materials Project"]}, "unpaired_electrons": {"+2": 1, "+1": null, "0": 1, "-1": 0}, "capture_of_a_carrier": {"charge_before": -1, "captures": "hole", "zero_phonon_line_eV": 1.96, "relaxation_energy_eV": null, "mean_phonon_energy_meV": null, "huang_rhys_factor": null, "classical_barrier_to_nonradiative_capture_eV": null, "emission_peak_if_radiative_eV": null, "emission_width_at_300_K_eV": null}}, "structure": {"origin_choice": 2, "cell": {"a": 3.535, "b": 11.564, "c": 4.222}, "sites": [["V", "4e", 0.25, 0.1018, 0.1118], ["O", "2a", 0.25, 0.25, 1.0064], ["O", "4e", 0.25, 0.1032, 0.4852], ["O", "4e", 0.25, 0.5687, 0.9962]], "relaxed_in": "r²SCAN+rVV10", "starting_structure": "a measured one from the Crystallography Open Database"}, "ground_state": {"method": "r²SCAN+rVV10", "program": "our DFT code", "energy_above_hull_meV_per_atom": 13, "magnetic_order": "none"}, "notes_on_the_results": {"notes": ["Aligned by the mean electrostatic potential, HSE06's valence-band top lies 0.66 eV below r²SCAN+rVV10's, and its conduction-band bottom 0.59 eV above r²SCAN+rVV10's, whose gap is 2.01 eV with the supercell's settings. Unless it is said below, a deep level stays put while those edges move, so its depth changes by that edge's shift.", "The formation energies and levels are from single points in our DFT code with r²SCAN+rVV10, at the same k-point, on the structures that VASP relaxed: the perfect cell's and the defect's at charges of +3, +2, +1, 0 and −1. The elements' energies are our DFT code's too, as the chemical potentials are. The structures, the spins, the orbitals that decide which states count and the relaxation that follows a capture are VASP's. So are r²SCAN's own gap and band edges above, and the energy by which the perfect crystal traps a carrier, which therefore compares only roughly with the energies here.", "At a charge of −1, it has 5 O at 1.59 to 1.82 Å, where V had 4 O at 1.58 to 1.87 Å, and lies 0.3 Å off the site. At a charge of 0, with one unpaired electron and 75% of the atoms' spin on one O, it has 5 O at 1.67 to 1.77 Å, where V had 4 O at 1.58 to 1.87 Å. At a charge of +1, it has 6 O at 1.73 to 1.82 Å, where V had 4 O at 1.58 to 1.87 Å, and lies 0.7 Å off the site, and one O atom has moved 1.0 Å off its site. At a charge of +2, with one unpaired electron and 84% of the atoms' spin on two O, it has 6 O at 1.69 to 1.87 Å, where V had 4 O at 1.58 to 1.87 Å, and lies 0.9 Å off the site, and one O atom has moved 1.0 Å off its site.", "At a charge of −1 the defect can capture a hole from the valence-band top, which frees 1.96 eV. The energy that the atoms then give to phonons is uncertain, since before they move the captured carrier may lie partly in a band, so it isn't given, and nor is what follows from it. Any error in HSE06's gap passes into these energies. The hole is taken from its band's edge, though by this method it first traps itself in this crystal, by 0.38 eV, which would lower the zero-phonon line by as much.", "With two or more holes, this defect may have a lower structure than the search found, since two O atoms can then bond, and not every pair was tried. So the values that this is likeliest to change aren't given, and the others are for the structures that were found.", "The remaining notes are on the crystal's structure and ground state.", "The crystal lies 13 meV per atom above another structure of this formula, one from our own calculations in space group P4/n."]}, "run_times": {"this_property": ["Our DFT code, r²SCAN single point, 2 runs (14 atoms): 7 s (48 k-points) and 10 s (224 k-points) on 4 vCPUs.", "Our DFT code, r²SCAN single point with band energies (14 atoms, 48 k-points, bands at 97 k-points): 6 s on 16 vCPUs (AMD EPYC).", "Our DFT code, r²SCAN single point with band energies, 3 runs (14 atoms): from 6 s (48 k-points, bands at 8 k-points) to 9 s (48 k-points, bands at 31 k-points) on 4 vCPUs (Intel Xeon), summing to 23 s.", "Our DFT code, HSE06 single point with band energies (14 atoms, 64 k-points, bands at 3 k-points): 33 s on 16 vCPUs (AMD EPYC).", "Our DFT code, r²SCAN DFPT Γ-point phonons, permittivity and Born charges with their ground state (14 atoms, 100 k-points, further k-points of its own for the field's response): 23 s on 16 vCPUs (AMD EPYC).", "pydefect, finite-size charge corrections, 16 runs: 2 to 4 s each on 4 vCPUs (AMD EPYC), summing to 51 s.", "Our DFT code, r²SCAN+rVV10 single point, 6 runs (112 atoms, 1 k-point): from 82 s (charged cell) to 3.0 min (spin-polarised) on 4 vCPUs (Intel Xeon), summing to 11 min.", "Our DFT code, r²SCAN+rVV10 single point with band energies (14 atoms, 120 k-points, bands at 4 k-points): 22 s on 4 vCPUs (Intel Xeon).", "Its runs, timed or not, include those on the perfect crystal, and any on an element, but not those behind its hull of competing phases."]}}